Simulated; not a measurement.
{"material": "amorphous SiO₂/largely crystalline HfO₂ with an oxide layer of 75% Nb and 25% Ga", "family": "dipole layers between amorphous silica and largely crystalline hafnia", "design": {"dopant": "Ga", "codopant": "Nb", "share": 75}, "added_cations_1e14_per_cm2": {"Ga": 1.81, "Nb": 5.44}, "method": "Learned potentials made this structure. NEP89 quenched the two films, and PET-MAD relaxed them, and then, with every mass set to 25 u, melted the middle of the stack at 5000 K, held it at 3200 K for 4.5 ps, cooled it to 1400 K in 9 ps and then to 100 K, and relaxed it. r²SCAN at 500 eV (PAW, Γ point, dipole correction) then relaxed it for up to 12 steps, towards 0.12 eV/Å. Atoms tagged 0 stayed where the potentials put them, and those tagged 2 moved as one body. The undoped stacks' and crystalline oxides' values were calculated beforehand in the DFT code, with the same PAW files. A threshold shift is the vacuum step of a blank, which is the same stack with a layer of HfO₂, less this stack's.", "check_against_measurements": "This method missed its check: for six elements, differences between mean shifts were 0.32 V off, where 0.25 was allowed and predicting no change gives 0.44. That supports a large change's direction, and not its size. The other quantities are unchecked. No measured shift was compared for Ga. No measured shift was compared for Nb.", "limits": "There is no silicon channel, gate metal or fixed charge, and the layer was put at the interface by hand. The potentials have no explicit long-range electrostatics. PET-MAD's energies favour large dipoles more than r²SCAN's do, so it probably exaggerates differences between layers. The slab's free faces can set its gap. The melt's height is fixed by an assumed volume for each oxide, which the added thickness mostly repeats.", "note": "This is one small glass. Its step scatters from glass to glass by 0.6 to 1.2 V, depending on the layer, so only the mean of many is a prediction. A state's shares are as the DFT code divides it among the atoms, and another division would give other shares.", "zero_of_the_shifts": "The blank only adds HfO₂ to HfO₂, which should shift nothing, yet its vacuum step lies 0.26 ± 0.05 V from that of the stack with no layer, for an unknown cause. So the zero of these shifts is unsure by about that much, and those from the blank were mostly more negative than the measured ones. This layer's mean shift is negative from the blank and positive from the stack with no layer, so the calculation doesn't show which way it moves a threshold.", "threshold_shift_of_all_cells_V": {"mean": -0.053, "standard_error": 0.064, "cells": 125, "mean_from_the_stack_with_no_layer": 0.201}, "r2SCAN": {"vacuum_step_hafnia_less_silica_eV": -1.551, "slab_gap_eV": 3.457, "highest_filled_state_shares": {"O": 0.95, "Si": 0.0, "Hf": 0.05, "Nb": 0.0, "Ga": 0.0}, "lowest_empty_state_shares": {"O": 0.31, "Si": 0.0, "Hf": 0.02, "Nb": 0.65, "Ga": 0.01}, "threshold_shift_V": 0.544, "largest_force_left_eV_per_angstrom": 0.088, "dopants": {"Ga": {"effective_coordination_number": 3.96, "oxygen_bond_angstrom": 1.841, "share_of_its_oxygens_on_Si": 0.38, "share_of_its_oxygens_on_Hf": 0.12}, "Nb": {"effective_coordination_number": 4.94, "oxygen_bond_angstrom": 1.929, "share_of_its_oxygens_on_Si": 0.22, "share_of_its_oxygens_on_Hf": 0.43}}, "Si_O_Si_bridges": 44, "oxygens_on_one_Si": 8, "O_O_bonds": 0}, "structure_from_the_learned_potentials": {"cell_angstrom": [10.5, 10.5, 29.0], "elements": "O Si O Si O O O O O O Si O Si O O O O Si O Si O O O Si O O Si O O O O Si Si Si O O Si O Si O O O O O O O Si Si Si O Si O Si Si O Si O O O O Si O Si Si O O O O O O Si O O Hf O O Hf Hf Hf Hf O Hf O O Hf O Hf Hf Hf Hf O Hf O O O Hf O O Hf Hf O O O O O O O O O O O Hf Hf O O O O O Hf O Hf Hf O Hf Hf O O O Hf O O O O O O O Hf O O O O O O O O O O O O Nb O O Nb Nb O Ga Nb Ga O O O O O O O O Nb O Nb O", "tags": "01110011101001001010010001100110000011100011000111010000011110111111101121121222211212222111122112211222212212121121222121121112222112111112121111111111111111111111111111", "positions_angstrom": [[3.092, 1.121, 7.436], [9.744, 9.006, 11.134], [5.459, 6.152, 9.301], [4.248, 8.778, 12.308], [2.183, 6.984, 5.645], [3.866, 6.94, 7.686], [1.609, 2.352, 9.244], [9.772, 8.202, 9.725], [1.445, 1.233, 11.606], [9.058, 6.115, 8.354], [1.942, 10.287, 11.086], [5.565, 9.463, 7.278], [1.804, 0.98, 8.402], [0.348, 6.097, 10.572], [3.583, 2.873, 5.622], [0.832, 9.074, 6.284], [8.971, 2.358, 10.615], [8.568, 6.41, 6.844], [1.992, 10.266, 9.453], [7.041, 9.083, 7.84], [3.903, 4.361, 7.919], [9.13, 8.35, 12.489], [1.005, 6.893, 7.957], [4.42, 4.039, 6.405], [9.868, 6.897, 5.955], [4.81, 7.987, 11.011], [7.958, 1.125, 11.108], [9.535, 0.22, 5.276], [8.294, 2.97, 7.905], [0.642, 3.705, 11.33], [3.392, 10.018, 11.706], [8.001, 0.454, 5.808], [0.483, 0.132, 6.01], [3.167, 1.306, 5.831], [6.786, 10.088, 5.07], [8.024, 4.979, 6.221], [3.544, 4.691, 11.409], [7.05, 6.587, 11.213], [6.709, 5.017, 11.533], [7.524, 7.674, 7.086], [7.779, 2.079, 5.63], [0.487, 0.898, 7.457], [6.824, 8.595, 9.386], [8.001, 8.631, 14.867], [7.997, 10.326, 7.338], [5.934, 3.531, 6.612], [3.774, 6.914, 6.041], [7.848, 2.854, 9.512], [1.703, 2.618, 10.83], [0.806, 9.243, 11.552], [7.532, 3.424, 6.554], [5.081, 4.877, 11.794], [3.947, 5.738, 8.792], [5.308, 9.598, 5.681], [4.627, 8.132, 5.33], [0.841, 7.464, 6.433], [4.285, 0.281, 5.264], [6.917, 1.505, 9.854], [5.474, 9.238, 13.244], [8.839, 10.302, 10.867], [0.802, 5.21, 11.876], [4.343, 5.45, 5.577], [10.336, 6.778, 9.165], [6.057, 7.382, 10.184], [7.163, 4.158, 10.22], [2.395, 5.247, 12.423], [3.223, 3.128, 11.162], [3.059, 5.543, 10.088], [7.269, 1.172, 12.563], [1.712, 0.873, 5.199], [9.326, 8.876, 14.013], [0.174, 5.435, 13.351], [3.746, 3.121, 21.923], [6.569, 8.416, 18.589], [2.28, 3.172, 18.348], [8.946, 8.367, 23.877], [1.4, 8.316, 18.63], [10.243, 3.116, 23.506], [2.332, 8.369, 22.405], [4.995, 3.117, 23.507], [6.467, 10.117, 22.115], [6.531, 1.316, 18.688], [0.201, 2.951, 14.252], [8.996, 6.616, 21.92], [9.316, 10.152, 19.735], [8.946, 1.369, 23.877], [10.243, 6.616, 23.505], [10.244, 10.116, 23.506], [7.58, 1.367, 22.402], [1.387, 5.036, 18.441], [2.647, 4.848, 20.272], [3.842, 3.06, 19.746], [0.679, 4.602, 16.511], [8.995, 10.115, 21.92], [3.697, 8.37, 23.881], [6.663, 5.069, 18.082], [2.616, 8.401, 20.272], [3.697, 4.873, 23.882], [2.331, 4.87, 22.406], [4.116, 6.501, 19.779], [5.549, 3.122, 14.384], [0.887, 4.867, 23.928], [3.697, 1.37, 23.88], [8.947, 4.868, 23.878], [1.218, 6.619, 22.117], [5.29, 8.795, 16.151], [8.997, 3.117, 21.919], [6.14, 8.366, 23.926], [2.574, 1.288, 20.168], [6.468, 3.116, 22.117], [0.113, 1.59, 16.696], [4.994, 10.116, 23.507], [1.456, 1.221, 18.237], [5.159, 8.364, 20.062], [6.139, 1.366, 23.928], [7.838, 8.384, 20.227], [1.218, 3.117, 22.118], [1.218, 10.119, 22.117], [7.581, 4.867, 22.402], [7.864, 1.354, 20.298], [2.33, 1.368, 22.406], [9.225, 6.653, 19.747], [10.357, 8.377, 20.101], [7.58, 8.367, 22.402], [4.034, 10.116, 19.895], [5.128, 4.658, 19.544], [5.441, 6.734, 18.194], [3.746, 10.118, 21.922], [4.994, 6.616, 23.506], [6.467, 6.616, 22.115], [3.746, 6.62, 21.922], [7.829, 4.961, 20.19], [10.31, 1.632, 19.51], [0.889, 8.367, 23.93], [0.284, 9.988, 18.28], [5.17, 1.393, 20.182], [8.982, 3.159, 19.838], [7.966, 1.925, 15.268], [10.322, 4.68, 19.655], [0.889, 1.366, 23.93], [5.292, 4.437, 16.467], [6.139, 4.866, 23.928], [0.182, 6.732, 18.255], [7.896, 6.762, 18.237], [9.78, 10.466, 14.122], [3.025, 9.821, 14.712], [2.705, 6.567, 18.386], [7.71, 5.024, 16.143], [0.211, 8.177, 14.571], [3.792, 9.964, 16.388], [2.879, 3.536, 15.093], [7.843, 10.174, 18.33], [9.781, 1.6, 15.085], [6.536, 4.864, 14.78], [2.339, 8.465, 16.566], [6.221, 8.32, 14.623], [4.354, 2.721, 16.03], [6.502, 1.511, 14.162], [3.141, 7.858, 13.104], [7.342, 4.624, 12.989], [2.803, 10.039, 18.271], [5.319, 10.169, 18.236], [4.906, 2.448, 17.925], [5.212, 0.976, 15.481], [5.851, 6.518, 14.47], [2.993, 1.308, 16.597], [2.071, 8.029, 14.691], [2.273, 6.225, 15.081], [1.293, 4.57, 14.809], [7.582, 3.098, 18.338]]}, "structure_after_r2SCAN": {"cell_angstrom": [10.5, 10.5, 29.0], "elements": "O Si O Si O O O O O O Si O Si O O O O Si O Si O O O Si O O Si O O O O Si Si Si O O Si O Si O O O O O O O Si Si Si O Si O Si Si O Si O O O O Si O Si Si O O O O O O Si O O Hf O O Hf Hf Hf Hf O Hf O O Hf O Hf Hf Hf Hf O Hf O O O Hf O O Hf Hf O O O O O O O O O O O Hf Hf O O O O O Hf O Hf Hf O Hf Hf O O O Hf O O O O O O O Hf O O O O O O O O O O O O Nb O O Nb Nb O Ga Nb Ga O O O O O O O O Nb O Nb O", "tags": "01110011101001001010010001100110000011100011000111010000011110111111101121121222211212222111122112211222212212121121222121121112222112111112121111111111111111111111111111", "positions_angstrom": [[3.092, 1.121, 7.436], [9.835, 9.016, 11.056], [5.481, 6.126, 9.251], [4.326, 8.765, 12.206], [2.183, 6.984, 5.645], [3.866, 6.94, 7.686], [1.634, 2.349, 9.237], [9.834, 8.232, 9.645], [1.499, 1.209, 11.596], [9.058, 6.115, 8.354], [2.001, 10.268, 11.057], [5.565, 9.463, 7.278], [1.804, 0.98, 8.402], [0.328, 6.09, 10.513], [3.583, 2.873, 5.622], [0.832, 9.074, 6.284], [8.933, 2.43, 10.594], [8.568, 6.41, 6.844], [1.998, 10.255, 9.43], [7.041, 9.083, 7.84], [3.903, 4.361, 7.919], [9.139, 8.355, 12.359], [1.005, 6.893, 7.957], [4.42, 4.039, 6.405], [9.868, 6.897, 5.955], [4.848, 7.978, 10.899], [8.04, 1.09, 11.013], [9.535, 0.22, 5.276], [8.294, 2.97, 7.905], [0.65, 3.688, 11.254], [3.47, 10.015, 11.629], [8.001, 0.454, 5.808], [0.483, 0.132, 6.01], [3.167, 1.306, 5.831], [6.786, 10.088, 5.07], [8.024, 4.979, 6.221], [3.531, 4.704, 11.404], [7.089, 6.535, 11.127], [6.68, 4.979, 11.426], [7.524, 7.674, 7.086], [7.779, 2.079, 5.63], [0.487, 0.898, 7.457], [6.884, 8.59, 9.38], [8.094, 8.592, 14.776], [7.997, 10.326, 7.338], [5.934, 3.531, 6.612], [3.774, 6.914, 6.041], [7.801, 2.826, 9.469], [1.732, 2.598, 10.819], [0.892, 9.194, 11.532], [7.532, 3.424, 6.554], [5.064, 4.919, 11.788], [3.947, 5.738, 8.792], [5.308, 9.598, 5.681], [4.627, 8.132, 5.33], [0.841, 7.464, 6.433], [4.285, 0.281, 5.264], [6.975, 1.41, 9.769], [5.58, 9.213, 13.106], [9.046, 10.372, 10.753], [0.759, 5.196, 11.788], [4.343, 5.45, 5.577], [10.337, 6.783, 9.126], [6.101, 7.355, 10.119], [7.013, 4.094, 10.102], [2.338, 5.222, 12.395], [3.236, 3.136, 11.166], [3.058, 5.562, 10.088], [7.336, 1.029, 12.446], [1.712, 0.873, 5.199], [9.384, 8.871, 13.882], [0.092, 5.46, 13.232], [3.778, 3.161, 21.57], [6.564, 8.451, 18.163], [2.327, 3.206, 18.001], [8.979, 8.407, 23.525], [1.427, 8.345, 18.32], [10.275, 3.156, 23.153], [2.364, 8.408, 22.052], [5.027, 3.156, 23.154], [6.499, 10.156, 21.762], [6.564, 1.361, 18.356], [0.272, 2.939, 13.964], [9.028, 6.655, 21.567], [9.319, 10.174, 19.379], [8.978, 1.409, 23.524], [10.275, 6.656, 23.152], [10.277, 10.155, 23.154], [7.612, 1.406, 22.049], [1.409, 5.061, 18.145], [2.668, 4.879, 19.933], [3.88, 3.099, 19.413], [0.612, 4.558, 16.278], [9.027, 10.155, 21.567], [3.73, 8.409, 23.528], [6.727, 5.1, 17.808], [2.652, 8.437, 19.94], [3.729, 4.913, 23.529], [2.363, 4.909, 22.053], [4.148, 6.535, 19.435], [5.536, 3.084, 14.128], [0.92, 4.906, 23.575], [3.729, 1.41, 23.527], [8.979, 4.908, 23.526], [1.25, 6.658, 21.764], [5.443, 8.776, 16.014], [9.029, 3.157, 21.566], [6.172, 8.406, 23.573], [2.605, 1.331, 19.831], [6.501, 3.156, 21.764], [0.129, 1.637, 16.413], [5.027, 10.156, 23.154], [1.492, 1.256, 17.925], [5.186, 8.407, 19.666], [6.171, 1.406, 23.576], [7.869, 8.443, 19.852], [1.25, 3.157, 21.766], [1.25, 10.158, 21.765], [7.614, 4.906, 22.049], [7.903, 1.379, 19.951], [2.362, 1.408, 22.053], [9.243, 6.71, 19.393], [10.387, 8.415, 19.771], [7.612, 8.407, 22.05], [4.076, 10.167, 19.567], [5.157, 4.69, 19.247], [5.475, 6.727, 17.866], [3.778, 10.158, 21.569], [5.026, 6.656, 23.153], [6.499, 6.656, 21.762], [3.779, 6.659, 21.569], [7.848, 5.009, 19.817], [10.345, 1.671, 19.179], [0.921, 8.407, 23.577], [0.317, 10.021, 17.955], [5.214, 1.438, 19.87], [9.028, 3.18, 19.492], [7.989, 2.026, 15.022], [10.343, 4.718, 19.341], [0.921, 1.406, 23.577], [5.312, 4.45, 16.18], [6.171, 4.905, 23.575], [0.215, 6.766, 17.932], [7.93, 6.822, 17.876], [9.793, 10.47, 13.937], [3.171, 9.779, 14.454], [2.732, 6.587, 18.059], [7.771, 5.005, 15.909], [0.281, 8.196, 14.409], [3.887, 9.99, 16.138], [2.891, 3.555, 14.85], [7.864, 10.226, 17.958], [9.792, 1.64, 14.814], [6.579, 4.826, 14.571], [2.461, 8.472, 16.322], [6.33, 8.281, 14.463], [4.359, 2.745, 15.74], [6.532, 1.492, 13.972], [3.244, 7.779, 12.947], [7.393, 4.506, 12.807], [2.832, 10.079, 17.964], [5.329, 10.255, 17.914], [4.915, 2.482, 17.631], [5.28, 0.962, 15.294], [5.95, 6.497, 14.237], [3.028, 1.294, 16.272], [2.139, 7.999, 14.497], [2.265, 6.214, 14.95], [1.269, 4.572, 14.601], [7.615, 3.118, 18.016]]}, "run_times": ["melt and quench of 2 cells with the learned potential PET-MAD, 64 runs (170 atoms): 2,083 to 6,668 s each on 4 vCPUs (AMD EPYC, Intel Xeon).", "r²SCAN relaxation, 128 runs (170 atoms): 102 to 1,479 s each on 16 vCPUs (AMD EPYC, Intel Xeon).", "HSE06 single point, 4 runs (170 atoms): 487 to 857 s each on 16 vCPUs (AMD EPYC, Intel Xeon)."]}